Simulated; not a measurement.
{"property": "binding energies and charge levels of a defect pair", "host": "rock-salt MgO", "formula": "MgO", "space_group": "Fm-3m", "defect": "Li on a site of Mg next to N on a site of O", "symbol": "Li_Mg–N_O", "method": "The defects' values and the gaps are calculated by DFT, and not measured. The main ones are the hybrid HSE06's, with PBE0's and r²SCAN's beside them where those were obtained. The program is the DFT code, a plane-wave PAW code, at 420 eV, with one mean-value k-point in each supercell. In every functional the cell is held at r²SCAN's lattice, and the host's sites and the distances between them are r²SCAN's. At each charge r²SCAN relaxed many starts in the small cell (sites, bonds made or broken, spins and random moves), and the best of those in the main cell. HSE06 then relaxed the best few at the charges that might be stable, with further starts where a carrier might settle on one atom. PBE0, whose gap is wider, relaxed HSE06's lowest states again. Charged cells have Kumagai and Oba's correction (Phys. Rev. B 89, 195205), by our own code, with the static permittivity. Band edges are the perfect crystal's in the same functional, a hybrid's from a coarse mesh plus r²SCAN's change to a fine one, and they aren't shifted to the measured gap. As a check of the size, r²SCAN's lowest structures were relaxed again in the large cell. There is no spin–orbit coupling, dispersion term or vibrational energy. Each run's spin is collinear and fixed. Open shells with no net spin were tried only on dangling bonds in a covalent crystal, or where some moments had turned over by themselves. Holes on separate anions were mostly tried only with parallel spins, so their net spin is undecided.", "known_error": "Against 60 measured levels of pairs, most of them in Si and none a deep one in an oxide, this method's HSE06 missed by 0.09 eV on average and by at most 0.42, so close levels or spins may be in the wrong order, and 14 of the 60 came out metastable or at or beyond a band's edge. Against 18 measured binding energies HSE06 missed by 0.21 eV on average and by at most 0.74, nearly always binding too strongly. Other functionals' values weren't checked against measurements. Levels in wide-gap oxides and nitrides are probably less sure, since they move with the share of exact exchange. The large cell moved about 95% of r²SCAN's levels and bindings by 0.09 eV or less, though it tends to move a layered host's further. Searching 61 defects again, with three times the random moves, found a lower state in HSE06 for 5 of them, by 0.2 to 0.5 eV, and at 7 of 183 stable charges.", "definitions": "The two parts are nearest neighbours of their kinds of site, and an interstitial lies beside its partner or on an atom beside it. A binding energy is the separate parts' energy less the pair's, so it's positive where they attract. At a fixed charge the parts share it in the cheapest way that their counted states allow, which may leave a hole (h⁺) or an electron (e⁻) to the crystal. At a given Fermi level each has its own stable charge, and electrons come and go at that level. A neutral defect is the lowest of its neutral state and its charged ones with their carriers given to the crystal, at the band's edge or self-trapped. Each charge has the lowest sites, shape and spin that were found for it, so a level may join states on unlike sites. Levels are thermodynamic. Stable charges, structures and unlabelled values are HSE06's. A level at or just beyond an edge is of a localised state, and may lie inside the real gap, above all where HSE06's is too narrow. Another functional's values are for the same charges, from its own valence band, and may lie outside its own gap. They're left out where no such state was obtained in it, or its lowest isn't counted. A state isn't counted if a carrier has over 30% of its weight spread on the far half of the atoms, so shallow, hydrogen-like levels are missing, and such a donor or acceptor shows as charged across the gap. Nor is one in which the host breaks down at an extreme charge, by joining its anions with more holes than the parts bring or by further atoms leaving their sites, though most that have a milder charge's shape do count, as do most pairs with v_O at +2. Such states weren't searched in full. A state's energy is its cell's less the perfect cell's, with its electrons exchanged at the valence band's top and no reservoir for its atoms. Its nearest atoms are in Å from its middle. An atom's moment is the spin in its share of the cell, which can be a neighbour's dangling bond's. A small v is a vacancy.", "notes_with_values_in_HSE06_unless_they_name_another_method": ["Some of these results are doubtful; see the notes after them."], "band_gap_eV": {"HSE06": 6.54, "PBE0": 7.28, "r2SCAN": 5.68}, "binding_energies": {"at_fixed_charge": [{"reaction": "Li_Mg(0) + N_O(+3) → Li_Mg–N_O(+3)", "binding_eV": {"HSE06": 3.58, "PBE0": 3.59}}, {"reaction": "Li_Mg(-1) + N_O(+1) → Li_Mg–N_O(0)", "binding_eV": {"HSE06": 0.79, "PBE0": 0.8, "r2SCAN": 0.75, "r2SCAN_in_the_large_cell": 0.73}}, {"reaction": "Li_Mg(-1) + N_O(0) → Li_Mg–N_O(-1)", "binding_eV": {"HSE06": 0.15, "PBE0": 0.16, "r2SCAN": 0.14, "r2SCAN_in_the_large_cell": 0.13}}, {"reaction": "Li_Mg(-1) + N_O(-1) → Li_Mg–N_O(-2)", "binding_eV": {"HSE06": -0.78, "PBE0": -0.78, "r2SCAN": -0.79, "r2SCAN_in_the_large_cell": -0.78}}], "by_fermi_level_in_HSE06": [{"fermi_level": "the valence band's top", "reaction": "Li_Mg(+1) + N_O(+4) + 2 e⁻ → Li_Mg–N_O(+3)", "binding_eV": {"HSE06": 3.34}}, {"fermi_level": "mid-gap", "reaction": "Li_Mg(-1) + N_O(-1) → Li_Mg–N_O(-1) + e⁻", "binding_eV": {"HSE06": -0.67}}, {"fermi_level": "the conduction band's bottom", "reaction": "Li_Mg(-1) + N_O(-1) → Li_Mg–N_O(-2)", "binding_eV": {"HSE06": -0.78}}], "between_neutral_defects_in_HSE06": {"binding_eV": {"HSE06": 1.48}, "with_their_carriers_in_the_crystal": []}, "further_apart_in_r2SCAN": {"charge": -2, "about": "Some pairings beyond nearest neighbours, on the nearest pair's kinds of site, each relaxed once at its spin, with no search. A negative energy means that it's bound more strongly.", "pairings": [{"sites_apart_Å": 3.64, "energy_above_the_nearest_pair_eV": {"r2SCAN": -0.43}}, {"sites_apart_Å": 4.7, "energy_above_the_nearest_pair_eV": {"r2SCAN": -0.47}}]}}, "stable_charges_in_HSE06": [3, 0, -1, -2], "charge_transition_levels": [{"transition": "(+3/0)", "above_valence_band_eV": {"HSE06": 1.25, "PBE0": 1.62, "r2SCAN": 0.26, "r2SCAN_in_the_large_cell": 0.29}, "below_conduction_band_in_HSE06_eV": 5.29}, {"transition": "(0/-1)", "above_valence_band_eV": {"HSE06": 1.71, "PBE0": 2.09, "r2SCAN": 1.03, "r2SCAN_in_the_large_cell": 1.02}, "below_conduction_band_in_HSE06_eV": 4.83}, {"transition": "(-1/-2)", "above_valence_band_eV": {"HSE06": 3.38, "PBE0": 3.77, "r2SCAN": 2.7, "r2SCAN_in_the_large_cell": 2.67}, "below_conduction_band_in_HSE06_eV": 3.16}], "levels_of_metastable_charges_between": [{"transition": "(+3/+2)", "above_valence_band_eV": {"HSE06": 1.28, "r2SCAN": 0.37}, "below_conduction_band_in_HSE06_eV": 5.26}, {"transition": "(+2/+1)", "above_valence_band_eV": {"HSE06": 1.59, "r2SCAN": 0.64}, "below_conduction_band_in_HSE06_eV": 4.96}, {"transition": "(+1/0)", "above_valence_band_eV": {"HSE06": 0.88, "r2SCAN": -0.22}, "below_conduction_band_in_HSE06_eV": 5.66}], "parts_alone": {"Li_Mg": {"stable_charges_in_HSE06": [1, 0, -1], "charge_transition_levels": [{"transition": "(+1/0)", "above_valence_band_eV": {"HSE06": 0.03, "PBE0": 0.39}, "below_conduction_band_in_HSE06_eV": 6.51}, {"transition": "(0/-1)", "above_valence_band_eV": {"HSE06": 0.38, "PBE0": 0.74}, "below_conduction_band_in_HSE06_eV": 6.16}]}, "N_O": {"stable_charges_in_HSE06": [4, 3, 1, 0, -1], "charge_transition_levels": [{"transition": "(+4/+3)", "above_valence_band_eV": {"HSE06": 0.21, "PBE0": 0.58, "r2SCAN": -0.62, "r2SCAN_in_the_large_cell": -0.57}, "below_conduction_band_in_HSE06_eV": 6.33}, {"transition": "(+3/+1)", "above_valence_band_eV": {"HSE06": 0.29, "PBE0": 0.66, "r2SCAN": -0.79, "r2SCAN_in_the_large_cell": -0.75}, "below_conduction_band_in_HSE06_eV": 6.25}, {"transition": "(+1/0)", "above_valence_band_eV": {"HSE06": 1.07, "PBE0": 1.45, "r2SCAN": 0.42, "r2SCAN_in_the_large_cell": 0.43}, "below_conduction_band_in_HSE06_eV": 5.47}, {"transition": "(0/-1)", "above_valence_band_eV": {"HSE06": 2.45, "PBE0": 2.84, "r2SCAN": 1.77, "r2SCAN_in_the_large_cell": 1.76}, "below_conduction_band_in_HSE06_eV": 4.1}], "levels_of_metastable_charges_between": [{"transition": "(+3/+2)", "above_valence_band_eV": {"HSE06": 0.45, "PBE0": 0.82, "r2SCAN": -0.57, "r2SCAN_in_the_large_cell": -0.53}, "below_conduction_band_in_HSE06_eV": 6.09}, {"transition": "(+2/+1)", "above_valence_band_eV": {"HSE06": 0.12, "PBE0": 0.5, "r2SCAN": -1.01, "r2SCAN_in_the_large_cell": -0.98}, "below_conduction_band_in_HSE06_eV": 6.42}]}}, "states": [{"method": "HSE06", "charge": 4, "stable_for_fermi_levels_eV": null, "net_spin_μB": 0, "structure": "One Li lies 0.98 Å from a 6-fold site of Mg, with 1 N at 1.71 Å, 3 O at 1.72 to 1.93 Å and 1 Mg at 2.21 Å. One N lies 0.75 Å from a 6-fold site of Mg, with 3 O at 1.40 to 1.44 Å, 1 Li at 1.71 Å and 1 Mg at 2.50 Å. A 6-fold site of O is empty, 2.39 Å from the Li and 2.40 Å from the N. Those two atoms are 1.71 Å apart. Of the host's other atoms, these have drawn apart: Mg–O from 2.10 to 2.83 Å.", "energy_eV": {"HSE06": 1905.917}, "of_which_Kumagai_Oba_correction_eV": 2.502}, {"method": "HSE06", "charge": 3, "stable_for_fermi_levels_eV": [0.0, 1.25], "net_spin_μB": 1, "structure": "One Li lies 0.76 Å from a 6-fold site of Mg, with 5 O at 1.84 to 2.39 Å, 1 N at 1.86 Å and 3 Mg at 2.45 to 2.46 Å. One N lies between the sites, with 2 O at 1.35 Å, 1 Li at 1.86 Å and 3 Mg at 2.34 to 2.46 Å. A 6-fold site of O is empty, 2.60 Å from the Li and 1.64 Å from the N. Those two atoms are 1.86 Å apart. Its largest moments, in μB, are 0.58 on N, 0.16 on O and 0.16 on O.", "energy_eV": {"HSE06": 1905.441}, "of_which_Kumagai_Oba_correction_eV": 1.38, "nearest_atoms": ["Li -1.22 -0.50 -0.50", "N -0.09 0.55 0.55", "O -0.64 1.73 0.15", "O -0.64 0.15 1.72", "O -0.79 -2.24 -0.08", "O -0.79 -0.08 -2.23", "O -2.97 -0.07 -0.07", "Mg 1.27 -0.07 -2.33", "Mg 1.27 -2.33 -0.06", "Mg 1.44 -0.02 2.23", "Mg 1.44 2.24 -0.02", "Mg 3.62 -0.06 -0.06", "Mg -0.79 -2.20 -2.20", "Mg -2.93 -0.06 -2.19", "Mg -2.94 -2.20 -0.06", "Mg -0.81 2.22 2.21", "O 1.33 2.06 2.06", "O 1.28 1.99 -2.06", "O 1.28 -2.06 1.98", "O 3.35 -0.05 -2.09", "O -2.89 -2.16 -2.16", "O 3.35 -2.10 -0.04", "O 1.30 -2.11 -2.11", "O 3.40 2.01 -0.04", "O 3.40 -0.04 2.00"]}, {"method": "HSE06", "charge": 2, "stable_for_fermi_levels_eV": null, "net_spin_μB": 0, "structure": "One Li lies 0.70 Å from a 6-fold site of Mg, with 1 N at 1.79 Å, 5 O at 1.87 to 2.40 Å and 3 Mg at 2.48 to 2.49 Å. One N lies between the sites, with 2 O at 1.49 Å, 1 Li at 1.79 Å and 3 Mg at 2.24 to 2.47 Å. A 6-fold site of O is empty, 2.56 Å from the Li and 1.55 Å from the N. Those two atoms are 1.79 Å apart.", "energy_eV": {"HSE06": 1906.718}, "of_which_Kumagai_Oba_correction_eV": 0.543}, {"method": "HSE06", "charge": 1, "stable_for_fermi_levels_eV": null, "net_spin_μB": 1, "structure": "One Li lies 0.38 Å from a 6-fold site of Mg, with 1 N at 1.90 Å and 5 O at 1.92 to 2.30 Å. One N lies 0.78 Å from a 6-fold site of O, with 1 O at 1.43 Å, 1 Li at 1.90 Å and 3 Mg at 2.01 to 2.32 Å. Those two atoms are 1.90 Å apart. Of the host's other atoms, these have drawn apart: Mg–O from 2.10 to 2.90 Å and Mg–O from 2.10 to 2.77 Å. Its largest moments, in μB, are 0.71 on N and 0.15 on O.", "energy_eV": {"HSE06": 1908.303}, "of_which_Kumagai_Oba_correction_eV": 0.095}, {"method": "HSE06", "charge": 0, "stable_for_fermi_levels_eV": [1.25, 1.71], "net_spin_μB": 2, "structure": "One N lies on a 6-fold site of O, with 5 Mg at 2.19 to 2.25 Å and 1 Li at 2.28 Å. One Li lies on a 6-fold site of Mg, with 5 O at 1.96 to 2.16 Å and 1 N at 2.28 Å. Those two atoms are 2.28 Å apart. Its largest moments, in μB, are 1.57 on N.", "energy_eV": {"HSE06": 1909.185}, "of_which_Kumagai_Oba_correction_eV": 0, "nearest_atoms": ["N 0.00 0.00 -1.14", "Li 0.00 0.00 1.14", "O 0.00 0.00 3.09", "O -0.01 -2.15 0.93", "O -2.15 -0.01 0.93", "O 2.15 0.01 0.93", "O 0.01 2.15 0.93", "Mg 2.19 0.04 -1.13", "Mg -2.19 -0.04 -1.13", "Mg -0.04 -2.20 -1.13", "Mg 0.04 2.20 -1.13", "Mg 0.00 0.00 -3.39", "Mg 2.08 0.00 3.02", "Mg 0.00 -2.08 3.02", "Mg -2.08 0.00 3.02", "Mg 0.00 2.08 3.02", "O 2.07 -2.07 -1.16", "O -2.07 2.07 -1.16", "Mg 2.06 -2.06 0.94", "Mg -2.06 2.07 0.94"], "next_state_found": {"method": "HSE06", "higher_by_eV": {"HSE06": 1.15}, "net_spin_μB": 0, "structure": "One Li lies 0.30 Å from a 6-fold site of Mg, with 5 O at 1.84 to 2.26 Å and 1 N at 2.00 Å. One N lies 0.43 Å from a 6-fold site of O, with 1 O at 1.71 Å, 1 Li at 2.00 Å and 5 Mg at 2.03 to 2.49 Å. Those two atoms are 2.00 Å apart. Of the host's other atoms, these have drawn apart: Mg–O from 2.10 to 2.92 Å and Mg–O from 2.10 to 2.81 Å."}}, {"method": "HSE06", "charge": -1, "stable_for_fermi_levels_eV": [1.71, 3.38], "net_spin_μB": 1, "structure": "One Li lies on a 6-fold site of Mg, with 5 O at 2.04 to 2.17 Å and 1 N at 2.23 Å. One N lies on a 6-fold site of O, with 5 Mg at 2.10 to 2.14 Å and 1 Li at 2.23 Å. Those two atoms are 2.23 Å apart. Its largest moments, in μB, are 0.79 on N.", "energy_eV": {"HSE06": 1910.892}, "of_which_Kumagai_Oba_correction_eV": 0.249, "nearest_atoms": ["Li 0.00 1.12 0.00", "N 0.00 -1.12 0.00", "O 0.00 3.16 0.00", "Mg 0.00 -1.07 -2.10", "Mg -2.10 -1.07 0.00", "Mg 2.10 -1.07 0.00", "Mg 0.00 -1.07 2.10", "Mg 0.00 -3.26 0.00", "O 0.00 1.01 -2.16", "O -2.16 1.01 0.00", "O 2.16 1.01 0.00", "O 0.00 1.01 2.16", "Mg 0.00 3.08 -2.08", "Mg -2.08 3.08 0.00", "Mg 2.08 3.08 0.00", "Mg 0.00 3.08 2.08", "Mg -2.07 1.00 -2.07", "Mg 2.07 1.00 -2.07", "Mg -2.07 1.00 2.07", "Mg 2.07 1.00 2.07"]}, {"method": "HSE06", "charge": -2, "stable_for_fermi_levels_eV": [3.38, 6.54], "net_spin_μB": 0, "structure": "One Li lies on a 6-fold site of Mg, with 1 N at 2.01 Å, 5 O at 2.20 to 2.29 Å and 4 Mg at 2.81 Å. One N lies on a 6-fold site of O, with 1 Li at 2.01 Å and 5 Mg at 2.02 to 2.03 Å. Those two atoms are 2.01 Å apart.", "energy_eV": {"HSE06": 1914.273}, "of_which_Kumagai_Oba_correction_eV": 0.874, "nearest_atoms": ["Li 0.00 1.01 0.00", "N 0.00 -1.01 0.00", "Mg 0.00 -3.03 0.00", "Mg 0.00 -0.94 2.03", "Mg -2.03 -0.94 0.00", "Mg 2.03 -0.94 0.00", "Mg 0.00 -0.94 -2.03", "O -2.19 1.15 0.00", "O 0.00 1.15 -2.19", "O 0.00 1.15 2.19", "O 2.19 1.15 0.00", "O 0.00 3.30 0.00", "Mg -2.06 1.12 -2.06", "Mg -2.06 1.12 2.06", "Mg 2.06 1.12 -2.06", "Mg 2.06 1.12 2.06"]}], "search": {"charges_tried": [-4, -3, -2, -1, 0, 1, 2, 3, 4], "r2SCAN_relaxations_in_the_small_cell": 367, "r2SCAN_relaxations_in_the_main_cell": 37, "HSE06_relaxations": 23}, "host_crystal": {"lattice": "relaxed in r²SCAN", "primitive_cell_Å": ["2.1022 -2.1022 0.0000", "-2.1022 0.0000 -2.1022", "2.1022 2.1022 0.0000"], "atoms_Å": ["Mg 0.0000 0.0000 0.0000", "O 2.1022 0.0000 0.0000"], "static_permittivity_in_r2SCAN_xx_yy_zz": [9.8, 9.8, 9.8], "supercells": {"small": {"atoms": 78, "nearest_image_Å": 9.9}, "main": {"atoms": 160, "nearest_image_Å": 12.6, "matrix": [[1, 4, 5], [-1, -2, 3], [3, -2, -1]], "k_point": [0.23, -0.23, -0.25]}, "large": {"atoms": 350, "nearest_image_Å": 16}}}, "notes_on_the_results": {"notes_with_values_in_HSE06_unless_they_name_another_method": ["N_O(+4) has a charge correction of 2.9 eV, so its energy is less sure."]}, "run_times": ["search of many r²SCAN relaxations, four at a time, in the small cell, 11 runs (78 atoms): 215 to 1,156 s each on 16 vCPUs (AMD EPYC, Intel Xeon).", "r²SCAN relaxation, in the main cell, 40 runs: 40 to 280 s each on 8 vCPUs (AMD EPYC, Intel Xeon).", "HSE06 band edges, in the primitive cell (2 atoms): 10 s on 32 vCPUs (AMD EPYC).", "r²SCAN band edges, in the primitive cell, 2 runs (2 atoms): 6 to 21 s each on 32 vCPUs (AMD EPYC).", "HSE06 relaxation, in the main cell, 24 runs: 5 to 35 s each on one H100.", "r²SCAN relaxation, in the large cell, 5 runs: 6 to 10 s each on one H100.", "PBE0 relaxation, in the main cell, 5 runs: 5 to 9 s each on one H100.", "PBE0 band edges, in the primitive cell (2 atoms): 7 s on 32 vCPUs (AMD EPYC)."]}